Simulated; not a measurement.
{"formula": "C8H30N4O12P4", "space_group": "P-1", "property": "electric field gradients and quadrupole couplings", "method": {"name": "r²SCAN+rVV10", "program": "dft", "known_error": "In our tests on 74 crystals, 83 quadrupole couplings of various elements lay typically 10% from the measured ones, and within 25% four times in five, though small ones can be far off."}, "notes": ["The gradients are for atoms at rest. Vzz is the tensor's principal value of largest size. A coupling is the size of eQVzz/h, for the isotope's tabulated quadrupole moment Q (Stone, IAEA, INDC(NDS)-0833, 2021). A site's number counts its element's sites in the structure's order.", "Our tests had no ²H, and no ¹⁴N in a molecule. Where water or a CH₃, NH₃ or NH₄ group turns, a measured coupling is an average, and can be far smaller.", "The remaining notes are on the crystal's structure and ground state.", "In a crystal of molecules, the gap in r²SCAN+rVV10 was typically 35 to 45% narrower than by G₀W₀ in our tests."], "structure": {"cell": {"a": 5.647, "b": 8.02, "c": 10.493, "alpha": 72.51, "beta": 79.27, "gamma": 85.34}, "sites": [["C", "2i", 0.0797, 0.0762, 0.4586], ["C", "2i", 0.2734, 0.0499, 0.9049], ["C", "2i", 0.3103, 0.2327, 0.9129], ["C", "2i", 0.3675, 0.3726, 0.7752], ["H", "2i", 0.0293, 0.1928, 0.4919], ["H", "2i", 0.0172, 0.4821, 0.7545], ["H", "2i", 0.0581, 0.2976, 0.7198], ["H", "2i", 0.1234, 0.8453, 0.6962], ["H", "2i", 0.1138, 0.0098, 0.2793], ["H", "2i", 0.1217, 0.0484, 0.8545], ["H", "2i", 0.1585, 0.2249, 0.2561], ["H", "2i", 0.1484, 0.2765, 0.9712], ["H", "2i", 0.1867, 0.4744, 0.6039], ["H", "2i", 0.2686, 0.0433, 0.4651], ["H", "2i", 0.2339, 0.9604, 1.0069], ["H", "2i", 0.2666, 0.5394, 1.0105], ["H", "2i", 0.4333, -0.0001, 0.8507], ["H", "2i", 0.4583, 0.2283, 0.9676], ["H", "2i", 0.4929, 0.7545, 0.5109], ["P", "2i", 0.3801, 0.6971, 0.3404], ["P", "2i", 0.4449, 0.5807, 0.7972], ["O", "2i", 0.217, 0.8204, 0.2532], ["O", "2i", 0.2427, 0.6081, 0.9163], ["O", "2i", 0.2628, 0.5385, 0.4408], ["O", "2i", 0.3072, 0.4387, 0.1631], ["O", "2i", 0.4067, 0.7283, 0.6738], ["O", "2i", 0.4867, 0.196, 0.5901], ["N", "2i", 0.0548, 0.1189, 0.3138], ["N", "2i", 0.1472, 0.4104, 0.7092]], "relaxed_in": "r²SCAN+rVV10", "starting_structure": "a measured one from the Crystallography Open Database"}, "values": {"sites": {"C1": {"Vzz_1e21_V_per_m2": 3.59, "asymmetry": 0.4}, "C2": {"Vzz_1e21_V_per_m2": 0.96, "asymmetry": 0.35}, "C3": {"Vzz_1e21_V_per_m2": 1.39, "asymmetry": 0.51}, "C4": {"Vzz_1e21_V_per_m2": 3.55, "asymmetry": 0.13}, "H1": {"Vzz_1e21_V_per_m2": 2.63, "asymmetry": 0.08, "isotope": "2H", "quadrupole_coupling_size_MHz": 0.182, "highest_NQR_line_MHz": 0.14}, "H2": {"Vzz_1e21_V_per_m2": 2.93, "asymmetry": 0.03, "isotope": "2H", "quadrupole_coupling_size_MHz": 0.203, "highest_NQR_line_MHz": 0.154}, "H3": {"Vzz_1e21_V_per_m2": 2.62, "asymmetry": 0.05, "isotope": "2H", "quadrupole_coupling_size_MHz": 0.181, "highest_NQR_line_MHz": 0.138}, "H4": {"Vzz_1e21_V_per_m2": 2.51, "asymmetry": 0.05, "isotope": "2H", "quadrupole_coupling_size_MHz": 0.174, "highest_NQR_line_MHz": 0.133}, "H5": {"Vzz_1e21_V_per_m2": 2.1, "asymmetry": 0.04, "isotope": "2H", "quadrupole_coupling_size_MHz": 0.145, "highest_NQR_line_MHz": 0.11}, "H6": {"Vzz_1e21_V_per_m2": 2.84, "asymmetry": 0.04, "isotope": "2H", "quadrupole_coupling_size_MHz": 0.196, "highest_NQR_line_MHz": 0.149}, "H7": {"Vzz_1e21_V_per_m2": 2.65, "asymmetry": 0.02, "isotope": "2H", "quadrupole_coupling_size_MHz": 0.183, "highest_NQR_line_MHz": 0.139}, "H8": {"Vzz_1e21_V_per_m2": 2.64, "asymmetry": 0.04, "isotope": "2H", "quadrupole_coupling_size_MHz": 0.182, "highest_NQR_line_MHz": 0.138}, "H9": {"Vzz_1e21_V_per_m2": 1.94, "asymmetry": 0.05, "isotope": "2H", "quadrupole_coupling_size_MHz": 0.134, "highest_NQR_line_MHz": 0.102}, "H10": {"Vzz_1e21_V_per_m2": 2.67, "asymmetry": 0.06, "isotope": "2H", "quadrupole_coupling_size_MHz": 0.184, "highest_NQR_line_MHz": 0.141}, "H11": {"Vzz_1e21_V_per_m2": 2.75, "asymmetry": 0.02, "isotope": "2H", "quadrupole_coupling_size_MHz": 0.19, "highest_NQR_line_MHz": 0.144}, "H12": {"Vzz_1e21_V_per_m2": 2.6, "asymmetry": 0.12, "isotope": "2H", "quadrupole_coupling_size_MHz": 0.179, "highest_NQR_line_MHz": 0.14}, "H13": {"Vzz_1e21_V_per_m2": 2.83, "asymmetry": 0.03, "isotope": "2H", "quadrupole_coupling_size_MHz": 0.195, "highest_NQR_line_MHz": 0.148}, "H14": {"Vzz_1e21_V_per_m2": 2.73, "asymmetry": 0.05, "isotope": "2H", "quadrupole_coupling_size_MHz": 0.189, "highest_NQR_line_MHz": 0.144}, "H15": {"Vzz_1e21_V_per_m2": 2.75, "asymmetry": 0.12, "isotope": "2H", "quadrupole_coupling_size_MHz": 0.19, "highest_NQR_line_MHz": 0.149}, "P1": {"Vzz_1e21_V_per_m2": 3.91, "asymmetry": 0.75}, "P2": {"Vzz_1e21_V_per_m2": 3.93, "asymmetry": 0.42}, "O1": {"Vzz_1e21_V_per_m2": 7.71, "asymmetry": 0.16, "isotope": "17O", "quadrupole_coupling_size_MHz": 4.77, "highest_NQR_line_MHz": 1.42}, "O2": {"Vzz_1e21_V_per_m2": 11.2, "asymmetry": 0.75, "isotope": "17O", "quadrupole_coupling_size_MHz": 6.93, "highest_NQR_line_MHz": 1.91}, "O3": {"Vzz_1e21_V_per_m2": 7.48, "asymmetry": 0.3, "isotope": "17O", "quadrupole_coupling_size_MHz": 4.63, "highest_NQR_line_MHz": 1.36}, "O4": {"Vzz_1e21_V_per_m2": 7.67, "asymmetry": 0.28, "isotope": "17O", "quadrupole_coupling_size_MHz": 4.75, "highest_NQR_line_MHz": 1.4}, "O5": {"Vzz_1e21_V_per_m2": 7.74, "asymmetry": 0.08, "isotope": "17O", "quadrupole_coupling_size_MHz": 4.79, "highest_NQR_line_MHz": 1.44}, "O6": {"Vzz_1e21_V_per_m2": 11.4, "asymmetry": 0.73, "isotope": "17O", "quadrupole_coupling_size_MHz": 7.08, "highest_NQR_line_MHz": 1.96}, "N1": {"Vzz_1e21_V_per_m2": 2.74, "asymmetry": 0.38, "Vzz_axis": "towards a neighbouring C", "isotope": "14N", "quadrupole_coupling_size_MHz": 1.35, "highest_NQR_line_MHz": 1.14}, "N2": {"Vzz_1e21_V_per_m2": 3.2, "asymmetry": 0.67, "Vzz_axis": "towards a neighbouring C", "isotope": "14N", "quadrupole_coupling_size_MHz": 1.58, "highest_NQR_line_MHz": 1.45}}}, "ground_state": {"method": "r²SCAN+rVV10", "program": "dft", "energy_above_hull_meV_per_atom": 79, "magnetic_order": "none"}, "notes_on_the_results": {"notes": ["By Löwdin's projections, N1's p orbital along the axis of Vzz holds 1.26 electrons, and the two across it 1.42 each on average; N2's p orbital along the axis of Vzz holds 1.25 electrons, and the two across it 1.42 each on average. These counts move charge from anions to cations, so they compare only between sites with like neighbours, and to about 0.03 electron. In our tests an imbalance of under 0.2 electron followed the gradient poorly."]}, "run_times": {"this_property": ["r²SCAN+rVV10 single point with electric field gradients (58 atoms, 96 k-points): 21 s on 16 vCPUs (AMD EPYC).", "r²SCAN+rVV10 single point (58 atoms, 96 k-points): 29 s on 16 vCPUs (AMD EPYC).", "Together these used 13 vCPU-minutes."]}}